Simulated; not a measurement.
{"formula": "Gd3MoO7", "space_group": "P2_12_12_1", "property": "band gap and magnetic moments under pressure", "method": {"name": "r²SCAN+U (U = 2.7 eV on Mo), from cells of slightly less and more volume with the shape and atoms relaxed, at 0 K", "program": "dft", "known_error": "In our tests of r²SCAN on nine mostly stiff crystals without moments, the gap's dE/d ln V was on average 1.0 eV from the measured one and its dE/dP 7 meV per GPa, though a soft crystal's error per GPa can be many times that, and those tests say nothing of a magnet's slopes."}, "notes": ["The remaining notes are on the crystal's structure and ground state.", "The gap in r²SCAN+U may be too narrow, but a U on Mo or W can also open a gap in a crystal that is really a metal.", "r²SCAN+U can choose the wrong magnetic order, or give one to a crystal that really has none."], "structure": {"cell": {"a": 7.489, "b": 7.473, "c": 10.569}, "sites": [["Gd", "4a", 0.038, 0.0134, 0.2443], ["Gd", "4a", 0.1987, 0.2535, 0.5173], ["Gd", "4a", 0.217, 0.2444, 0.9673], ["Mo", "4a", 0.004, 0.5, 0.7495], ["O", "4a", 0.0006, 0.7674, 0.3826], ["O", "4a", 0.038, 0.7483, 0.116], ["O", "4a", 0.0892, 0.2539, 0.7432], ["O", "4a", 0.1244, 0.5535, 0.6023], ["O", "4a", 0.1799, 0.9626, 0.6246], ["O", "4a", 0.1977, 0.5323, 0.8724], ["O", "4a", 0.2169, 0.961, 0.8725]], "relaxed_in": "r²SCAN+U (U = 2.7 eV on Mo)", "starting_structure": "a calculated one from the Materials Project"}, "values": {"gap_slope_with_pressure_meV_per_GPa": null, "gap_slope_with_log_volume_eV": null, "least_direct_gap_slope_with_log_volume_eV": null, "log_moment_slope_with_log_volume": null, "hydrostatic_bulk_modulus_GPa": null}, "ground_state": {"method": "r²SCAN+U", "program": "dft", "energy_above_hull_meV_per_atom": 0, "band_gap_eV": 1.67, "magnetic_order": "antiferromagnetic"}, "notes_on_the_results": {"notes": ["Under pressure the structure rearranges, with atoms moving by up to 0.17 Å, so the numbers that follow may be far off, and don't count as results. With 2% less and more volume (steps of 0.02 in ln V), and the shape and atoms relaxed, in the same magnetic order, the pressure changes by +2.72 and −2.08 GPa, which is a bulk modulus of 120 GPa. Each 1% of volume changes a by 0.57%, b by 0.15% and c by 0.28%. The r²SCAN+U gap changes by −3 meV when squeezed and by −20 meV when stretched. Those make no single slope. The squeezed side alone gives a dE/d ln V of 0.15 eV and the stretched side −0.98, and neither counts as a result. The least direct gap changes by −12 meV when squeezed and by −8 meV when stretched. Those make no single slope. The squeezed side alone gives a dE/d ln V of 0.61 eV and the stretched side −0.39, and neither counts as a result. The integral of the spin density's size, which is 2.02 μB per atom, changes by −0.07% when squeezed and by +0.05% when stretched, so d ln m/d ln V is 0.03."]}, "run_times": {"this_property": ["r²SCAN+U relaxation in a fixed cell, 8 runs (44 atoms, 72 k-points, spin-polarised): from 6.2 min to 15 min (both of those: 5 steps) on 16 vCPUs (AMD EPYC), summing to 91 min.", "r²SCAN+U single point with band energies, 3 runs (44 atoms, 72 k-points, spin-polarised): from 2.7 min to 2.9 min (both of those: bands at 41 k-points) on 16 vCPUs (AMD EPYC), summing to 8.4 min.", "Together these used 26 vCPU-hours."]}}